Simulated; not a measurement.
{"series": "CH3NC(CH3)NCH2* → CH3NC(CH3)N* + CH2*, on the clean faces of conductors", "what_changes": "the face", "about": "These values are gathered from the members' own records, and the series may have further members that aren't given here. A pair of members is compared in the methods that have both. The methods disagree on it if two put it in opposite orders, each by more than any stated margin, and it's otherwise too close to tell if one is within that margin. Signs are counted likewise. A percentage is null where the mean size is within the margin. Agreement between methods doesn't show that they're right.", "quantities": [{"quantity": "the reaction's energy, in eV", "methods_and_checks": ["Plane-wave PAW DFT. rev-vdW-DF2 made the structures and vibrations, from starts that learned potentials proposed, and r²SCAN+rVV10, optB88-vdW and RPBE are single points on those structures. optB88-vdW is close kin to rev-vdW-DF2, so their agreement shows little, and RPBE has no dispersion, so it binds large fragments too weakly. A star marks what is adsorbed. Each fragment is alone in its cell on a clean face, where a film that grows is crowded and rough. Energies are electronic, with no zero-point energy unless they say so. Against 9 binding energies of H, O and small molecules on Ru, Rh and Ir, derived from measurements, the mean absolute error was 0.33 eV (29% of the mean size) in rev-vdW-DF2, 0.49 (43%) in r²SCAN+rVV10, 0.33 (29%) in optB88-vdW and 0.29 (25%) in RPBE. In rev-vdW-DF2, all of them were too strong. RPBE's error is mostly that of NH₃ and two alkanes, which it binds too weakly or not at all. In rev-vdW-DF2, 7 differences between them of over 0.2 eV (0.61 on average) were 25% off, and 100% had the right sign. So rev-vdW-DF2 missed our pass mark (0.2 eV and 25%, with differences under 50% off and 85% right in sign). Trends between faces are barely tested. No measured case had a halogen, a precursor or a large ligand, or was on Mo or a compound."], "members": [{"member": "NiSi(010)", "rev-vdW-DF2": -0.15, "r²SCAN+rVV10": -0.21, "optB88-vdW": -0.2, "RPBE": -0.23}, {"member": "ScSi(010)", "rev-vdW-DF2": -0.04, "r²SCAN+rVV10": -0.09, "optB88-vdW": -0.08, "RPBE": -0.13}], "agreement": {"margin": 0.05, "all methods but RPBE": {"on_each_member's_sign": {"agree": 1, "disagree": 0, "too_close_to_tell": 1}, "on_each_pair's_order": {"agree": 1, "disagree": 0}}, "all methods": {"on_each_member's_sign": {"agree": 1, "disagree": 0, "too_close_to_tell": 1}, "on_each_pair's_order": {"agree": 1, "disagree": 0}}, "r²SCAN+rVV10 against rev-vdW-DF2": {"on_each_member's_sign": {"agree": 1, "disagree": 0, "too_close_to_tell": 1}, "on_each_pair's_order": {"agree": 1, "disagree": 0}, "mean_difference": -0.055, "mean_absolute_difference_as_percent_of_the_mean_size": 57.9, "mean_absolute_difference_in_changes_between_members_as_percent_of_their_mean_size": 9.1}, "optB88-vdW against rev-vdW-DF2": {"on_each_member's_sign": {"agree": 1, "disagree": 0, "too_close_to_tell": 1}, "on_each_pair's_order": {"agree": 1, "disagree": 0}, "mean_difference": -0.045, "mean_absolute_difference_as_percent_of_the_mean_size": 47.4, "mean_absolute_difference_in_changes_between_members_as_percent_of_their_mean_size": 9.1}, "RPBE against rev-vdW-DF2": {"on_each_member's_sign": {"agree": 1, "disagree": 0, "too_close_to_tell": 1}, "on_each_pair's_order": {"agree": 1, "disagree": 0}, "mean_difference": -0.085, "mean_absolute_difference_as_percent_of_the_mean_size": 89.5, "mean_absolute_difference_in_changes_between_members_as_percent_of_their_mean_size": 9.1}}}, {"quantity": "the barrier, as the rise from the reactants to the highest of them, the top and the products, in eV", "methods_and_checks": ["Plane-wave PAW DFT. rev-vdW-DF2 made the structures and vibrations, from starts that learned potentials proposed, and r²SCAN+rVV10, optB88-vdW and RPBE are single points on those structures. optB88-vdW is close kin to rev-vdW-DF2, so their agreement shows little, and RPBE has no dispersion, so it binds large fragments too weakly. A star marks what is adsorbed. Each fragment is alone in its cell on a clean face, where a film that grows is crowded and rough. Energies are electronic, with no zero-point energy unless they say so. Against 15 barriers of small molecules on Ru, Rh, Ir and NiAl, derived from measurements (three are those of functionals that match molecular beams, one of them RPBE), the mean absolute error was 0.41 eV (46% of the mean size) in rev-vdW-DF2, 0.50 (55%) in r²SCAN+rVV10, 0.35 (39%) in optB88-vdW and 0.16 (18%) in RPBE. On average rev-vdW-DF2 put the 7 from the gas 0.56 eV (77%) too low, the 5 splittings on the surface 0.29 eV (31%) too low and the 3 recombinations 0.28 eV (22%) too high. In rev-vdW-DF2, 29 differences between them of over 0.2 eV (0.87 on average) were 58% off, and 86% had the right sign. So rev-vdW-DF2 missed our pass mark (0.2 eV and 25%, with differences under 50% off and 85% right in sign). RPBE met it. Trends between faces are barely tested. No measured case had a halogen, a precursor or a large ligand, or was on Mo or a silicide."], "members": [{"member": "NiSi(010)", "rev-vdW-DF2": 1.4, "r²SCAN+rVV10": 1.43, "optB88-vdW": 1.31, "RPBE": 1.3}, {"member": "ScSi(010)", "rev-vdW-DF2": 1.3, "r²SCAN+rVV10": 1.41, "optB88-vdW": 1.22, "RPBE": 1.29}], "agreement": {"margin": 0.05, "all methods but RPBE": {"on_each_member's_sign": {"agree": 2, "disagree": 0}, "on_each_pair's_order": {"agree": 0, "disagree": 0, "too_close_to_tell": 1}}, "all methods": {"on_each_member's_sign": {"agree": 2, "disagree": 0}, "on_each_pair's_order": {"agree": 0, "disagree": 0, "too_close_to_tell": 1}}, "r²SCAN+rVV10 against rev-vdW-DF2": {"on_each_member's_sign": {"agree": 2, "disagree": 0}, "on_each_pair's_order": {"agree": 0, "disagree": 0, "too_close_to_tell": 1}, "mean_difference": 0.07, "mean_absolute_difference_as_percent_of_the_mean_size": 5.2, "mean_absolute_difference_in_changes_between_members_as_percent_of_their_mean_size": 80.0}, "optB88-vdW against rev-vdW-DF2": {"on_each_member's_sign": {"agree": 2, "disagree": 0}, "on_each_pair's_order": {"agree": 1, "disagree": 0}, "mean_difference": -0.085, "mean_absolute_difference_as_percent_of_the_mean_size": 6.3, "mean_absolute_difference_in_changes_between_members_as_percent_of_their_mean_size": 10.0}, "RPBE against rev-vdW-DF2": {"on_each_member's_sign": {"agree": 2, "disagree": 0}, "on_each_pair's_order": {"agree": 0, "disagree": 0, "too_close_to_tell": 1}, "mean_difference": -0.055, "mean_absolute_difference_as_percent_of_the_mean_size": 4.1, "mean_absolute_difference_in_changes_between_members_as_percent_of_their_mean_size": 90.0}}}]}